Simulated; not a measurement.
{"formula": "FrRu(SO4)2", "space_group": "C2/m", "property": "band gap", "method": {"name": "HSE06, without phonons or spin–orbit coupling", "program": "dft", "known_error": "In our one test on a magnet of a 4d or 5d metal HSE06's gap was about 2 eV wider than the measured one, and in 44 magnetic insulators of 3d metals it missed by 0.7 eV on average."}, "notes": ["Whether the gap is direct is judged in the zone of the magnetic cell, which is twice as large as the crystal's primitive cell and folds its bands.", "Spin–orbit coupling, which is left out, may change this gap.", "An atomic sphere holds only a third to three quarters of a 4d or 5d ion's spin.", "The remaining notes are on the crystal's structure and ground state.", "Nearly all the compounds of Fr from which the hull is built are copies of like elements' compounds, so a missing competing phase is likelier than usual.", "The magnetic orders were compared without spin–orbit coupling, which is strong on Ru, and can change which is lowest.", "r²SCAN can choose the wrong magnetic order, or give one to a crystal that really has none."], "values": {"band_gap_eV": 2.4, "gap_type": "direct", "least_direct_gap_eV": 2.4, "band_gap_with_spin_orbit_eV": null, "sizes_of_the_largest_moments_within_atomic_spheres_μB": {"Ru": 0.65}}, "structure": {"cell": {"a": 8.191, "b": 5.226, "c": 8.845, "beta": 96.39}, "sites": [["Fr", "2a", 0, 0, 0], ["Ru", "2c", 0, 0, 0.5], ["S", "4i", 0.3802, 0, 0.6738], ["O", "4i", 0.2535, 0, 0.5427], ["O", "4i", 0.3208, 0, 0.8221], ["O", "8j", 0.0098, 0.2699, 0.3359]], "relaxed_in": "r²SCAN", "starting_structure": "a guess, made by putting other elements into another crystal's structure, with its cell estimated from like compounds, by learned potentials and a fit to DFT's volumes"}, "ground_state": {"method": "r²SCAN", "program": "dft", "energy_above_hull_meV_per_atom": 0, "band_gap_eV": 0.76, "band_gap_with_spin_orbit_eV": 0.75, "magnetic_order": "antiferromagnetic"}, "notes_on_the_results": {"notes": ["HSE06 with spin–orbit coupling isn't set up here for magnets. The change that the coupling makes in r²SCAN would leave a gap of 2.39 eV, but what it does to this partly filled shell there needn't hold in HSE06."]}, "run_times": {"this_property": ["HSE06 single point with band energies (24 atoms, 16 k-points, bands at 4 k-points, spin-polarised): 76 s on 32 vCPUs (Intel Xeon)."]}}